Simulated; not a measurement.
{"formula": "C11H14O4", "space_group": "P2_1", "property": "electric field gradients and quadrupole couplings", "method": {"name": "r²SCAN+rVV10", "program": "dft", "known_error": "In our tests on 74 crystals, 83 quadrupole couplings of various elements lay typically 10% from the measured ones, and within 25% four times in five, though small ones can be far off."}, "notes": ["The gradients are for atoms at rest. Vzz is the tensor's principal value of largest size. A coupling is the size of eQVzz/h, for the isotope's tabulated quadrupole moment Q (Stone, IAEA, INDC(NDS)-0833, 2021). A site's number counts its element's sites in the structure's order.", "Our tests had no ²H. Where water or a CH₃, NH₃ or NH₄ group turns, a measured coupling is an average, and can be far smaller.", "The remaining notes are on the crystal's structure and ground state.", "In a crystal of molecules, the gap in r²SCAN+rVV10 was typically 35 to 45% narrower than by G₀W₀ in our tests."], "caution": "Some of these results are doubtful; see the notes after them.", "structure": {"cell": {"a": 6.65, "b": 6.616, "c": 10.851, "beta": 99.56}, "sites": [["C", "2a", 0.0271, 0, 0.1777], ["C", "2a", 0.101, 0.1534, 0.0919], ["C", "2a", 0.1076, 0.5698, 0.3565], ["C", "2a", 0.1134, 0.6876, 0.4633], ["C", "2a", 0.2636, 0.4536, 0.1719], ["C", "2a", 0.2673, 0.5777, 0.2882], ["C", "2a", 0.2793, 0.813, 0.5031], ["C", "2a", 0.3268, 0.1352, 0.0827], ["C", "2a", 0.4225, 0.2841, 0.184], ["C", "2a", 0.4327, 0.7056, 0.3277], ["C", "2a", 0.4394, 0.8214, 0.4351], ["H", "2a", -0.022, 0.4737, 0.3237], ["H", "2a", -0.0126, 0.6813, 0.5153], ["H", "2a", 0.0107, 0.1377, -0.0012], ["H", "2a", 0.0645, 0.8484, 0.1488], ["H", "2a", 0.1027, 0.0221, 0.2743], ["H", "2a", 0.254, 0.4083, 0.8803], ["H", "2a", 0.2855, 0.9037, 0.5868], ["H", "2a", 0.2939, 0.5536, 0.0955], ["H", "2a", 0.2921, 0.746, 0.8297], ["H", "2a", 0.3626, 0.0772, 0.9113], ["H", "2a", 0.3838, -0.019, 0.1005], ["H", "2a", 0.4298, 0.2095, 0.2752], ["H", "2a", 0.4309, 0.4189, 0.5345], ["H", "2a", 0.4426, 0.2148, 0.7251], ["O", "2a", 0.072, 0.3555, 0.1365], ["O", "2a", 0.1875, 0.5152, 0.825], ["O", "2a", 0.3658, 0.1997, 0.9637], ["O", "2a", 0.3855, 0.8624, 0.8289]], "relaxed_in": "r²SCAN+rVV10", "starting_structure": "a measured one from the Crystallography Open Database"}, "values": {"sites": {"C1": {"Vzz_1e21_V_per_m2": 3.81, "asymmetry": 0.2}, "C2": {"Vzz_1e21_V_per_m2": 3.98, "asymmetry": 0.08}, "C3": {"Vzz_1e21_V_per_m2": 2.87, "asymmetry": 0.09}, "C4": {"Vzz_1e21_V_per_m2": 3.1, "asymmetry": 0.13}, "C5": {"Vzz_1e21_V_per_m2": 3.51, "asymmetry": 0.07}, "C6": {"Vzz_1e21_V_per_m2": 2.68, "asymmetry": 0.44}, "C7": {"Vzz_1e21_V_per_m2": 3.0, "asymmetry": 0.08}, "C8": {"Vzz_1e21_V_per_m2": 3.56, "asymmetry": 0.22}, "C9": {"Vzz_1e21_V_per_m2": 3.17, "asymmetry": 0.3}, "C10": {"Vzz_1e21_V_per_m2": 2.66, "asymmetry": 0.17}, "C11": {"Vzz_1e21_V_per_m2": 3.23, "asymmetry": 0.04}, "H1": {"Vzz_1e21_V_per_m2": 2.88, "asymmetry": 0.05, "isotope": "2H", "quadrupole_coupling_size_MHz": 0.199, "highest_NQR_line_MHz": 0.152}, "H2": {"Vzz_1e21_V_per_m2": 2.88, "asymmetry": 0.06, "isotope": "2H", "quadrupole_coupling_size_MHz": 0.199, "highest_NQR_line_MHz": 0.152}, "H3": {"Vzz_1e21_V_per_m2": 2.7, "asymmetry": 0.03, "isotope": "2H", "quadrupole_coupling_size_MHz": 0.186, "highest_NQR_line_MHz": 0.141}, "H4": {"Vzz_1e21_V_per_m2": 2.73, "asymmetry": 0.08, "isotope": "2H", "quadrupole_coupling_size_MHz": 0.189, "highest_NQR_line_MHz": 0.145}, "H5": {"Vzz_1e21_V_per_m2": 2.66, "asymmetry": 0.07, "isotope": "2H", "quadrupole_coupling_size_MHz": 0.184, "highest_NQR_line_MHz": 0.141}, "H6": {"Vzz_1e21_V_per_m2": 3.22, "asymmetry": 0.17, "isotope": "2H", "quadrupole_coupling_size_MHz": 0.223, "highest_NQR_line_MHz": 0.176}, "H7": {"Vzz_1e21_V_per_m2": 2.86, "asymmetry": 0.06, "isotope": "2H", "quadrupole_coupling_size_MHz": 0.198, "highest_NQR_line_MHz": 0.151}, "H8": {"Vzz_1e21_V_per_m2": 2.46, "asymmetry": 0.06, "isotope": "2H", "quadrupole_coupling_size_MHz": 0.17, "highest_NQR_line_MHz": 0.13}, "H9": {"Vzz_1e21_V_per_m2": 2.99, "asymmetry": 0.18, "isotope": "2H", "quadrupole_coupling_size_MHz": 0.206, "highest_NQR_line_MHz": 0.164}, "H10": {"Vzz_1e21_V_per_m2": 3.04, "asymmetry": 0.18, "isotope": "2H", "quadrupole_coupling_size_MHz": 0.21, "highest_NQR_line_MHz": 0.167}, "H11": {"Vzz_1e21_V_per_m2": 2.61, "asymmetry": 0.07, "isotope": "2H", "quadrupole_coupling_size_MHz": 0.181, "highest_NQR_line_MHz": 0.138}, "H12": {"Vzz_1e21_V_per_m2": 2.54, "asymmetry": 0.06, "isotope": "2H", "quadrupole_coupling_size_MHz": 0.175, "highest_NQR_line_MHz": 0.134}, "H13": {"Vzz_1e21_V_per_m2": 2.85, "asymmetry": 0.06, "isotope": "2H", "quadrupole_coupling_size_MHz": 0.197, "highest_NQR_line_MHz": 0.15}, "H14": {"Vzz_1e21_V_per_m2": 2.87, "asymmetry": 0.07, "isotope": "2H", "quadrupole_coupling_size_MHz": 0.198, "highest_NQR_line_MHz": 0.152}, "O1": {"Vzz_1e21_V_per_m2": -18.6, "asymmetry": 0.99, "isotope": "17O", "quadrupole_coupling_size_MHz": 11.5, "highest_NQR_line_MHz": 3.05}, "O2": {"Vzz_1e21_V_per_m2": -16.0, "asymmetry": 0.94, "Vzz_axis": "at 88° to the line to its nearest atom, an H", "isotope": "17O", "quadrupole_coupling_size_MHz": 9.88, "highest_NQR_line_MHz": 2.64}, "O3": {"Vzz_1e21_V_per_m2": -15.9, "asymmetry": 0.93, "Vzz_axis": "at 89° to the line to its nearest atom, an H", "isotope": "17O", "quadrupole_coupling_size_MHz": 9.84, "highest_NQR_line_MHz": 2.63}, "O4": {"Vzz_1e21_V_per_m2": -16.2, "asymmetry": 0.92, "Vzz_axis": "at 88° to the line to its nearest atom, an H", "isotope": "17O", "quadrupole_coupling_size_MHz": 10.0, "highest_NQR_line_MHz": 2.69}}}, "ground_state": {"method": "r²SCAN+rVV10", "program": "dft", "energy_above_hull_meV_per_atom": 192, "magnetic_order": "none"}, "notes_on_the_results": {"notes": ["By Löwdin's projections, O1's p orbital along the axis of Vzz holds 1.89 electrons, and the two across it 1.43 each on average; O2's p orbital along the axis of Vzz holds 1.91 electrons, and the two across it 1.50 each on average; O4's p orbital along the axis of Vzz holds 1.91 electrons, and the two across it 1.49 each on average. These counts move charge from anions to cations, so they compare only between sites with like neighbours, and to about 0.03 electron. In our tests such counts followed large changes of a gradient, but not always those of about 10%.", "Where the asymmetry is near 1, Vzz's sign and axis say little.", "The remaining notes are on the crystal's structure and ground state.", "Its volume ends 5% smaller than in the measured structure from which it began. The calculation leaves out thermal and zero-point expansion."]}, "run_times": {"this_property": ["r²SCAN+rVV10 single point with electric field gradients (58 atoms, 90 k-points): 21 s on 16 vCPUs (AMD EPYC).", "r²SCAN+rVV10 single point (58 atoms, 90 k-points): 33 s on 16 vCPUs (AMD EPYC).", "Together these used 14 vCPU-minutes."]}}